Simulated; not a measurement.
{"formula": "ZnSnF6", "space_group": "P-31c", "property": "Bader charges", "method": {"name": "r²SCAN, with Bader's analysis of the density", "program": "our DFT code", "known_error": "In our tests on over 100 crystals, our DFT code's and VASP's mean charges of an element differed by 0.01 e in the median, and by about 0.3 e at most, in perchlorates, where our DFT code's match a calculation with all the electrons."}, "notes": ["A Bader charge is not an oxidation state: in a salt it's usually smaller, and in an alloy it also counts how the atoms share the space.", "Our own script averages the atoms' charges, and gives any maximum of the density on a bond between two like atoms of a non-metal or metalloid to those atoms.", "The values leave out spin–orbit coupling.", "The remaining notes are on the crystal's structure and ground state.", "The gap of a halide in r²SCAN is typically 25 to 35% too narrow, by our tests."], "caution": "The crystal's structure or ground state is in some doubt; see the notes after the results.", "structure": {"cell": {"a": 5.024, "c": 9.459}, "sites": [["Zn", "2c", "1/3", "2/3", 0.25], ["Sn", "2b", 0, 0, 0], ["F", "12i", 0.0251, 0.3311, 0.1221]], "relaxed_in": "r²SCAN", "starting_structure": "a calculated one from the Alexandria database"}, "values": {"mean_charges_e": {"Zn": 1.57, "Sn": 2.87, "F": -0.74}, "mean_basin_volumes_Å3": {"Zn": 8.5, "Sn": 9.2, "F": 14.2}}, "ground_state": {"method": "r²SCAN", "program": "our DFT code", "energy_above_hull_meV_per_atom": 7, "magnetic_order": "none"}, "notes_on_the_results": {"notes": ["The remaining notes are on the crystal's structure and ground state.", "The crystal lies 7 meV per atom above another structure of this formula, one from the Materials Project in space group R-3."]}, "run_times": {"this_property": ["Our DFT code, r²SCAN single point with Bader charges (16 atoms, 256 k-points): 16 s on 4 vCPUs (AMD EPYC)."]}}